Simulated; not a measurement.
{"formula": "Zr3C2N", "space_group": "P-3m1", "property": "surface energy and work function", "of": {"face": "(1 0 -1 2)", "termination": "Zr3C2N, with Zr3C2N at 2.34 Å beneath it as cut"}, "method": {"name": "r²SCAN on a slab", "program": "dft", "known_error": "In our r²SCAN tests, work functions were 0.2 eV too low on average and up to 0.7 (37 faces of 16 crystals), and five elements' mean surface energies within 21% of measurement; compounds' are untested."}, "notes": ["The surface stress is rough: in our test on one face of a metal, it went from 0.8 to 1.9 N/m with the mesh and the thickness.", "The cut breaks 36.6 Zr–Zr (3.28 to 3.35 Å), 12.2 Zr–C (2.29 to 2.36 Å) and 6.1 Zr–N (2.35 Å) bonds per nm², for the two new faces together.", "The slab is bare and stoichiometric. A learned potential (PET-OMat) chose its cut and starting positions, from which r²SCAN relaxed it. A reconstruction may have been missed, and no other thickness was tried."], "structure": {"cell": {"a": 3.304, "c": 8.099}, "sites": [["Zr", "1a", 0, 0, 0], ["Zr", "2d", "1/3", "2/3", 0.3298], ["C", "2d", "1/3", "2/3", 0.8277], ["N", "1b", 0, 0, 0.5]], "relaxed_in": "r²SCAN", "starting_structure": "a calculated one from the Open Quantum Materials Database", "slab": {"atoms": 30, "thickness_A": 11.7, "surface_cell": {"a": 3.3, "b": 9.92, "gamma": 90.0}}}, "values": {"surface_energy_J_per_m2": 1.64, "work_function_eV": 3.05, "tensile_surface_stress_averaged_over_directions_N_per_m": 2.5, "outer_atoms_move_out_from_slab_middle_A": {"C": -0.02, "Zr": -0.11, "N": -0.07}}, "ground_state": {"method": "r²SCAN", "program": "dft", "energy_above_hull_meV_per_atom": 2, "magnetic_order": "none"}, "run_times": {"this_property": ["The learned potential PET-OMat, first guess at the structure, which DFT may not use (6 atoms): 7 s on 4 vCPUs (AMD EPYC).", "The learned potential PET-OMat, screening and relaxations of candidate slabs, 3 runs (at most 112 atoms): from 21 s (1 face) to 2.3 min (14 faces) on 16 vCPUs, summing to 3.5 min.", "r²SCAN relaxation in a fixed cell, 4 runs (cell with vacuum): from 27 s (24 atoms, 77 k-points, 6 steps) to 1.9 min (60 atoms, 30 k-points, 5 steps) on 16 vCPUs, summing to 5.2 min.", "r²SCAN single point, 6 runs: from 14 s (24 atoms, 170 k-points, cell with vacuum) to 3.0 min (60 atoms, 63 k-points, cell with vacuum) on 16 vCPUs, summing to 7.5 min.", "r²SCAN single point (6 atoms, 2,856 k-points): 89 s on 4 vCPUs (Intel Xeon).", "Together these used 4.4 vCPU-hours.", "These runs were for 4 cuts of its faces together."]}}